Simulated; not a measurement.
{"series": "A free film of α (corundum, R-3c) Ga2O3 with (0001) faces, 6 layers of cations thick, at its crystal's own lattice, with n × (H2O taken up) on each face of the cell", "what_changes": "the number n", "about": "These values are gathered from the members' own records, and the series may have further members that aren't given here. A pair of members is compared in the methods that have both. The methods disagree on it if two put it in opposite orders, each by more than any stated margin, and it's otherwise too close to tell if one is within that margin. Signs are counted likewise. A percentage is null where the mean size is within the margin. Agreement between methods doesn't show that they're right.", "quantities": [{"quantity": "the mean surface energy of its two faces, against free H2O at 0 K, in J/m²", "methods_and_checks": ["Single points, in VASP unless another code is named, on r²SCAN+rVV10 structures that the learned potential PET-MAD searched, at 0 K with static nuclei. One-shot HSE06 is HSE06's energy and levels on r²SCAN+rVV10's orbitals, without self-consistency. r²SCAN+rVV10's adsorption energies of water, with no vibrations, against 10 heats measured on oxides' powders: 39% off on average (our mark is 25%), and 10 are too large in size; the changes between them are 59% off (mark 50%), and 26 of 33 go the right way. This missed our marks. r²SCAN+rVV10's adsorption energies of water and ammonia, with no vibrations, against 6 from thermal desorption off single faces of TiO2 and MgO: 24% off on average (our mark is 25%), and 5 are too large in size; the changes between them are 40% off (mark 50%), and 6 of 6 go the right way. This met our marks. r²SCAN+rVV10's surface energies with water, against 7 measured on powders: 62% off on average (our mark is 25%), and 0 are too large in size; the changes between them are 92% off (mark 50%), and 13 of 17 go the right way. This missed our marks. A search with twice the effort, from another seed, found a lower form, by over 0.02 J/m², in 3 of 34 films with an ending or moved ions that keep their phase. The largest gain was 0.09 J/m², or 8% of their mean surface energy. The records give the forms so found, but a film with no such start may have missed as much."], "members": [{"member": "n = 1", "r²SCAN+rVV10": 0.54, "r²SCAN": 0.362, "PBEsol": 0.312, "LDA": 0.31, "one-shot HSE06": 0.254}, {"member": "n = 2", "note": "Some of its molecules are on no cation, and its levels depend on how those are turned, so they aren't compared.", "r²SCAN+rVV10": -0.332, "r²SCAN": -0.401, "PBEsol": -0.538, "LDA": -0.856, "one-shot HSE06": -0.382}], "agreement": {"margin": 0.02, "all methods": {"on_each_member's_sign": {"agree": 2, "disagree": 0}, "on_each_pair's_order": {"agree": 1, "disagree": 0}}, "r²SCAN against r²SCAN+rVV10": {"on_each_member's_sign": {"agree": 2, "disagree": 0}, "on_each_pair's_order": {"agree": 1, "disagree": 0}, "mean_difference": -0.124, "mean_absolute_difference_as_percent_of_the_mean_size": 28.3, "mean_absolute_difference_in_changes_between_members_as_percent_of_their_mean_size": 12.5}, "PBEsol against r²SCAN+rVV10": {"on_each_member's_sign": {"agree": 2, "disagree": 0}, "on_each_pair's_order": {"agree": 1, "disagree": 0}, "mean_difference": -0.217, "mean_absolute_difference_as_percent_of_the_mean_size": 49.8, "mean_absolute_difference_in_changes_between_members_as_percent_of_their_mean_size": 2.5}, "LDA against r²SCAN+rVV10": {"on_each_member's_sign": {"agree": 2, "disagree": 0}, "on_each_pair's_order": {"agree": 1, "disagree": 0}, "mean_difference": -0.377, "mean_absolute_difference_as_percent_of_the_mean_size": 86.5, "mean_absolute_difference_in_changes_between_members_as_percent_of_their_mean_size": 33.7}, "one-shot HSE06 against r²SCAN+rVV10": {"on_each_member's_sign": {"agree": 2, "disagree": 0}, "on_each_pair's_order": {"agree": 1, "disagree": 0}, "mean_difference": -0.168, "mean_absolute_difference_as_percent_of_the_mean_size": 38.5, "mean_absolute_difference_in_changes_between_members_as_percent_of_their_mean_size": 27.1}}}, {"quantity": "the film's energy over the compound's usual crystal, against free H2O at 0 K, in meV per cation", "methods_and_checks": ["Single points, in VASP unless another code is named, on r²SCAN+rVV10 structures that the learned potential PET-MAD searched, at 0 K with static nuclei. One-shot HSE06 is HSE06's energy and levels on r²SCAN+rVV10's orbitals, without self-consistency. r²SCAN+rVV10's adsorption energies of water, with no vibrations, against 10 heats measured on oxides' powders: 39% off on average (our mark is 25%), and 10 are too large in size; the changes between them are 59% off (mark 50%), and 26 of 33 go the right way. This missed our marks. r²SCAN+rVV10's adsorption energies of water and ammonia, with no vibrations, against 6 from thermal desorption off single faces of TiO2 and MgO: 24% off on average (our mark is 25%), and 5 are too large in size; the changes between them are 40% off (mark 50%), and 6 of 6 go the right way. This met our marks. r²SCAN+rVV10's surface energies with water, against 7 measured on powders: 62% off on average (our mark is 25%), and 0 are too large in size; the changes between them are 92% off (mark 50%), and 13 of 17 go the right way. This missed our marks. A search with twice the effort, from another seed, found a lower form, by over 0.02 J/m², in 3 of 34 films with an ending or moved ions that keep their phase. The largest gain was 0.09 J/m², or 8% of their mean surface energy. The records give the forms so found, but a film with no such start may have missed as much."], "members": [{"member": "n = 1", "r²SCAN+rVV10": 119.9, "r²SCAN": 109.7, "PBEsol": 94.8, "LDA": 63.5, "one-shot HSE06": 129.5}, {"member": "n = 2", "note": "Some of its molecules are on no cation, and its levels depend on how those are turned, so they aren't compared.", "r²SCAN+rVV10": -75.7, "r²SCAN": -61.4, "PBEsol": -96.0, "LDA": -198.2, "one-shot HSE06": -13.3}], "agreement": {"margin": 3.0, "all methods": {"on_each_member's_sign": {"agree": 2, "disagree": 0}, "on_each_pair's_order": {"agree": 1, "disagree": 0}}, "r²SCAN against r²SCAN+rVV10": {"on_each_member's_sign": {"agree": 2, "disagree": 0}, "on_each_pair's_order": {"agree": 1, "disagree": 0}, "mean_difference": 2.05, "mean_absolute_difference_as_percent_of_the_mean_size": 12.5, "mean_absolute_difference_in_changes_between_members_as_percent_of_their_mean_size": 12.5}, "PBEsol against r²SCAN+rVV10": {"on_each_member's_sign": {"agree": 2, "disagree": 0}, "on_each_pair's_order": {"agree": 1, "disagree": 0}, "mean_difference": -22.7, "mean_absolute_difference_as_percent_of_the_mean_size": 23.2, "mean_absolute_difference_in_changes_between_members_as_percent_of_their_mean_size": 2.5}, "LDA against r²SCAN+rVV10": {"on_each_member's_sign": {"agree": 2, "disagree": 0}, "on_each_pair's_order": {"agree": 1, "disagree": 0}, "mean_difference": -89.4, "mean_absolute_difference_as_percent_of_the_mean_size": 91.5, "mean_absolute_difference_in_changes_between_members_as_percent_of_their_mean_size": 33.8}, "one-shot HSE06 against r²SCAN+rVV10": {"on_each_member's_sign": {"agree": 2, "disagree": 0}, "on_each_pair's_order": {"agree": 1, "disagree": 0}, "mean_difference": 36.0, "mean_absolute_difference_as_percent_of_the_mean_size": 36.8, "mean_absolute_difference_in_changes_between_members_as_percent_of_their_mean_size": 27.0}}}, {"quantity": "the energy of the change from the bare film, against free H2O at 0 K, in eV for each (H2O taken up)", "methods_and_checks": ["Single points, in VASP unless another code is named, on r²SCAN+rVV10 structures that the learned potential PET-MAD searched, at 0 K with static nuclei. One-shot HSE06 is HSE06's energy and levels on r²SCAN+rVV10's orbitals, without self-consistency. r²SCAN+rVV10's adsorption energies of water, with no vibrations, against 10 heats measured on oxides' powders: 39% off on average (our mark is 25%), and 10 are too large in size; the changes between them are 59% off (mark 50%), and 26 of 33 go the right way. This missed our marks. r²SCAN+rVV10's adsorption energies of water and ammonia, with no vibrations, against 6 from thermal desorption off single faces of TiO2 and MgO: 24% off on average (our mark is 25%), and 5 are too large in size; the changes between them are 40% off (mark 50%), and 6 of 6 go the right way. This met our marks. r²SCAN+rVV10's surface energies with water, against 7 measured on powders: 62% off on average (our mark is 25%), and 0 are too large in size; the changes between them are 92% off (mark 50%), and 13 of 17 go the right way. This missed our marks. A search with twice the effort, from another seed, found a lower form, by over 0.02 J/m², in 3 of 34 films with an ending or moved ions that keep their phase. The largest gain was 0.09 J/m², or 8% of their mean surface energy. The records give the forms so found, but a film with no such start may have missed as much."], "members": [{"member": "n = 1", "r²SCAN+rVV10": -1.295, "r²SCAN": -1.212, "PBEsol": -1.073, "LDA": -1.324, "one-shot HSE06": -1.091}, {"member": "n = 2", "note": "Some of its molecules are on no cation, and its levels depend on how those are turned, so they aren't compared.", "r²SCAN+rVV10": -1.234, "r²SCAN": -1.119, "PBEsol": -1.109, "LDA": -1.447, "one-shot HSE06": -0.974}], "agreement": {"margin": 0.03, "all methods": {"on_each_member's_sign": {"agree": 2, "disagree": 0}, "on_each_pair's_order": {"agree": 0, "disagree": 1}}, "r²SCAN against r²SCAN+rVV10": {"on_each_member's_sign": {"agree": 2, "disagree": 0}, "on_each_pair's_order": {"agree": 1, "disagree": 0}, "mean_difference": 0.099, "mean_absolute_difference_as_percent_of_the_mean_size": 7.8, "mean_absolute_difference_in_changes_between_members_as_percent_of_their_mean_size": 52.5}, "PBEsol against r²SCAN+rVV10": {"on_each_member's_sign": {"agree": 2, "disagree": 0}, "on_each_pair's_order": {"agree": 0, "disagree": 1}, "mean_difference": 0.173, "mean_absolute_difference_as_percent_of_the_mean_size": 13.7, "mean_absolute_difference_in_changes_between_members_as_percent_of_their_mean_size": 159.0}, "LDA against r²SCAN+rVV10": {"on_each_member's_sign": {"agree": 2, "disagree": 0}, "on_each_pair's_order": {"agree": 0, "disagree": 1}, "mean_difference": -0.121, "mean_absolute_difference_as_percent_of_the_mean_size": 9.6, "mean_absolute_difference_in_changes_between_members_as_percent_of_their_mean_size": 301.6}, "one-shot HSE06 against r²SCAN+rVV10": {"on_each_member's_sign": {"agree": 2, "disagree": 0}, "on_each_pair's_order": {"agree": 1, "disagree": 0}, "mean_difference": 0.232, "mean_absolute_difference_as_percent_of_the_mean_size": 18.3, "mean_absolute_difference_in_changes_between_members_as_percent_of_their_mean_size": 91.8}}}, {"quantity": "the mean surface stress, in N/m", "methods_and_checks": ["Single points, in VASP unless another code is named, on r²SCAN+rVV10 structures that the learned potential PET-MAD searched, at 0 K with static nuclei. One-shot HSE06 is HSE06's energy and levels on r²SCAN+rVV10's orbitals, without self-consistency. It hasn't been checked against measurements. A search with twice the effort, from another seed, found a lower form, by over 0.02 J/m², in 3 of 34 films with an ending or moved ions that keep their phase. The largest gain was 0.09 J/m², or 8% of their mean surface energy. The records give the forms so found, but a film with no such start may have missed as much."], "members": [{"member": "n = 1", "r²SCAN+rVV10": -1.49}, {"member": "n = 2", "note": "Some of its molecules are on no cation, and its levels depend on how those are turned, so they aren't compared.", "r²SCAN+rVV10": -1.45}]}]}